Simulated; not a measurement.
{"material": "amorphous In₆₂Ge₁₈Sn₁₃Zn₇ oxide", "nominal_atomic_percent": {"Ge": 6.87, "In": 23.66, "O": 61.83, "Sn": 4.96, "Zn": 2.67}, "how_its_cells_were_made": "The learned potential PET-MAD-S 1.6 cooled 6 melts of about 101 atoms (starting temperature 3000 to 3600 K) at 66 to 200 K/ps, with its pressure corrected to DFT's, to 45% of their starting temperature, and then to 300 K in a few ps. VASP, in r²SCAN+rVV10 without spin, then relaxed each glass's atoms and volume at 0 K. Springs kept the hot anions from pairing. So fast a quench leaves more disorder than a real glass has, and the composition may really crystallise or unmix.", "cells": 6, "density": {"method": "The volume that VASP's r²SCAN+rVV10 gave after the learned potential's quench.", "known_error": "It was 4% from the measured density (root mean square) in 45 oxide glasses and dense films.", "g_per_cm3": 6.36}, "thermal_conductivity": {"method": "Calculated by the harmonic theory of Allen and Feldman, in r²SCAN+rVV10 without spin, by our plane-wave PAW DFT code. That relaxed each cell's atoms again at its volume, to 0.003 eV/Å, and found its force constants by perturbation theory, at 500 eV and Γ. They were interpolated to 4×4×4 wavevectors, with the long-ranged forces of the Born charges. A mode's diffusivity sums its couplings to the others by the heat flux, and we gave that sum's delta function a Gaussian's standard deviation of 0.99 to 1 meV, which is four spacings of the lower half of the modes. The modes have Bose–Einstein statistics, and the structure is frozen at every temperature. Anharmonicity, the long free paths of sound waves, any electrons' heat and a film's interfaces are left out.", "known_error": "It usually reads low, and it failed its check on films. For about 55 bulk oxide glasses at room temperature, it gave a median 0.8 of the measured value, and 0.65 to 1.1 for eight in ten. About a quarter of those were measured as diffusivities, which we multiplied by our own heat capacities. For 19 oxide and nitride films the median was 0.8 too, but that range was 0.5 to 1.6, and it predicted the changes between one laboratory's films no better than assuming none. In–Zn and In–Ga–Zn oxides read 0.45 to 0.75, and no oxide of Hf or Zr could be checked. Other temperatures are nearly unchecked, and the cold values can be much lower still, as Si₃N₄'s was at 100 K.", "numerical_tests": "In tests on three to fourteen oxide cells each, other k-points, a higher cutoff or HSE06 moved the value at 300 K by under 2%. Twice the atoms moved Al₂O₃'s by 2%, and SiO₂'s by −1 ± 8%. VASP's force constants, with our own sum, agreed within 3% in two cells.", "cautions": ["Some of these results are doubtful; see the notes after them."], "at_300_k_w_per_m_k": 0.737, "its_standard_error_over_the_cells": 0.009, "by_cell_at_300_k_w_per_m_k": {"1": 0.771, "2": 0.729, "3": 0.753, "4": 0.719, "5": 0.733, "6": 0.717}, "thermal_diffusivity_at_300_k_mm2_per_s": 0.299, "by_temperature_w_per_m_k": {"100 K": 0.43, "150 K": 0.556, "200 K": 0.64, "250 K": 0.697, "300 K": 0.737, "400 K": 0.785, "500 K": 0.811, "600 K": 0.826}, "notes_on_the_results": {"cautions": ["In cell 1, the Bragg reflections are near or over our limit for a glass, so there may be some crystalline order."]}}, "minimum_thermal_conductivity": {"method": "Cahill and Pohl's formula, for comparison, with the speeds of sound from Voigt's averages of VASP's r²SCAN+rVV10 elastic constants. For those a learned potential proposed how the ions follow a strain.", "known_error": "For about 75 oxides and nitrides, the value at 300 K was a median 1.0 times the measured one, and 0.7 to 1.6 for eight in ten. Such cells' Young's moduli average about a fifth under the measured ones, so the speeds are probably a tenth low.", "longitudinal_and_transverse_speeds_km_per_s": [4.96, 2.47], "at_300_k_w_per_m_k": 0.9, "at_high_temperature_w_per_m_k": 1.0}, "thermodynamics": {"method": "Our harmonic sums over the same r²SCAN+rVV10 modes of our DFT code, at constant volume.", "known_error": "They weren't checked against measurements. They leave out anharmonicity, expansion, the glass transition and the configurational entropy.", "heat_capacity_j_per_g_k": {"100 K": 0.174, "150 K": 0.251, "200 K": 0.311, "250 K": 0.355, "300 K": 0.387, "400 K": 0.428, "500 K": 0.451, "600 K": 0.465}, "vibrational_entropy_at_300_k_j_per_k_and_mole_of_atoms": 21.5, "zero_point_energy_mev_per_atom": 64.9}, "vibrations": {"method": "Our sums over the same harmonic r²SCAN+rVV10 modes and Allen–Feldman diffusivities of our DFT code, with the cells pooled. A participation ratio is 1 where all atoms share a mode's energy equally.", "known_error": "They weren't checked against measurements. In four cells of various glasses, VASP's wavenumbers agreed within about 5 cm⁻¹ (root mean square). So small a cell describes the lowest band poorly, and overstates a localised mode's participation ratio.", "columns": ["per cent of the modes", "their mean diffusivity in mm²/s", "per cent of the conductivity at 300 K", "their mean participation ratio at Γ", "per cent of the infrared intensity at Γ, by the Born charges of every cell"], "by_wavenumber_per_cm": {"0 to 50": [2.0, 0.773, 6.8, 0.16, 0.2], "50 to 100": [9.1, 0.47, 18.3, 0.27, 1.3], "100 to 150": [11.7, 0.409, 20.1, 0.32, 2.9], "150 to 200": [9.8, 0.359, 14.4, 0.38, 4.5], "200 to 250": [8.6, 0.274, 9.3, 0.39, 5.4], "250 to 300": [7.7, 0.204, 5.9, 0.36, 7.4], "300 to 350": [6.1, 0.182, 4.0, 0.27, 8.2], "350 to 400": [5.9, 0.197, 3.9, 0.25, 10.2], "400 to 450": [6.3, 0.232, 4.5, 0.25, 13.8], "450 to 500": [6.1, 0.234, 4.1, 0.26, 11.6], "500 to 550": [5.7, 0.218, 3.2, 0.23, 7.9], "550 to 600": [5.2, 0.183, 2.3, 0.18, 6.6], "600 to 650": [3.9, 0.151, 1.3, 0.13, 5.0], "650 to 700": [3.8, 0.117, 0.9, 0.12, 4.5], "700 to 750": [3.4, 0.109, 0.6, 0.1, 4.9], "750 to 800": [2.6, 0.066, 0.3, 0.06, 3.2], "800 to 850": [1.3, 0.035, 0.1, 0.04, 1.6], "850 to 900": [0.6, 0.024, 0.0, 0.03, 1.0], "900 to 950": [0.1, 0.013, 0.0, 0.03, 0.1]}}, "dielectric_response": {"method": "Perturbation theory in r²SCAN+rVV10 by our DFT code, on a shifted 2×2×2 mesh, with the ions' part from the harmonic modes at Γ. One soft mode can dominate that part in a cell, so these are medians over every cell.", "known_error": "These weren't themselves checked against measurements. In 356 oxide cells both constants were a median 2% above those of a method in VASP, whose static constant erred by about 25% against measured oxides. That one was 1.6 to 1.8 times too high for five of nine films with much La or Zr, and only 0.4 to 0.6 of the four highest measured constants, those of Nb₂O₅, SrTa₂O₆, LaLuO₃ and a bismuth borate.", "electronic_dielectric_constant": 4.2, "static_dielectric_constant": 14.6, "mean_born_charges_e": {"Ge": 3.46, "In": 3.29, "O": -2.06, "Sn": 4.0, "Zn": 2.18}}, "notes_on_the_results": {"remarks": ["1 of the 6 melts showed Bragg peaks at first, and ended amorphous only when cooled again, faster."]}, "run_times": ["r²SCAN+rVV10 relaxation, perturbation theory with a field and Allen–Feldman sums in our DFT code, 6 runs (100 to 102 atoms): 629 to 766 s each on 16 vCPUs (AMD EPYC)."]}